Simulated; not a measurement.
{"material": "amorphous SiO₂/largely crystalline HfO₂ with an oxide layer of 50% P and 50% V, at 10.9×10¹⁴ cations/cm²", "family": "thinner and thicker dipole layers between amorphous silica and largely crystalline hafnia", "design": {"dopant": "P", "codopant": "V", "share": 50, "cations": 12}, "added_cations_1e14_per_cm2": {"P": 5.44, "V": 5.44}, "method": "Learned potentials made this structure. NEP89 quenched the two films, and PET-MAD relaxed them, and then, with every mass set to 25 u, melted the middle of the stack at 5000 K, held it at 3200 K for 4.5 ps, cooled it to 1400 K in 9 ps and then to 100 K, and relaxed it. r²SCAN at 500 eV (PAW, Γ point, dipole correction) then relaxed it for up to 12 steps, towards 0.12 eV/Å. Atoms tagged 0 stayed where the potentials put them, and those tagged 2 moved as one body. The undoped stacks' and crystalline oxides' values were calculated beforehand in the DFT code, with the same PAW files. A threshold shift is the vacuum step of a blank, which is the same stack with a layer of HfO₂, less this stack's. In trials with P alone, at eight cations a cell, no chain of bonds joined the silica to the hafnia in 3 of 16 cells. The shift of such a cell is that of two separate faces with the oxide between them, and not of a bonded gate stack. The blank's layer has as many cations as this one. What HSE06 adds to the blank is taken from a blank with eight. No cell was tested for whether bonds still join the silica to the hafnia.", "check_against_measurements": "At this dose the method failed its check. With La, Al and Y, mean shifts from the blank were 0.37 V off, where predicting no shift gives 0.29, though the three came out in the measured order. From the stack with no layer, which wasn't the check's zero, they were 0.20 V off. The measured values were interpolated or scaled from other doses, and the other elements and quantities are unchecked at this one. No measured shift was compared for P. No measured shift was compared for V.", "limits": "There is no silicon channel, gate metal or fixed charge, and the layer was put at the interface by hand. The potentials have no explicit long-range electrostatics. PET-MAD's energies favour large dipoles more than r²SCAN's do, so it probably exaggerates differences between layers. The slab's free faces can set its gap. The melt's height is fixed by an assumed volume for each oxide, which the added thickness mostly repeats.", "note": "This is one small glass. Its step scatters from glass to glass by 0.6 to 1.2 V, depending on the layer, so only the mean of many is a prediction. A state's shares are as the DFT code divides it among the atoms, and another division would give other shares.", "zero_of_the_shifts": "The blank only adds HfO₂ to HfO₂, which should shift nothing, yet its vacuum step lies 0.41 ± 0.05 V from that of the stack with no layer, for an unknown cause. So the zero of these shifts is unsure by about that much, and those from the blank were mostly more negative than the measured ones.", "r2SCAN": {"vacuum_step_hafnia_less_silica_eV": 0.057, "slab_gap_eV": 0.836, "highest_filled_state_shares": {"O": 0.95, "Si": 0.0, "Hf": 0.05, "P": 0.0, "V": 0.0}, "lowest_empty_state_shares": {"O": 0.27, "Si": 0.01, "Hf": 0.0, "P": 0.01, "V": 0.71}, "threshold_shift_V": -1.494, "largest_force_left_eV_per_angstrom": 0.105, "dopants": {"P": {"effective_coordination_number": 3.86, "oxygen_bond_angstrom": 1.538, "share_of_its_oxygens_on_Si": 0.04, "share_of_its_oxygens_on_Hf": 0.48}, "V": {"effective_coordination_number": 3.59, "oxygen_bond_angstrom": 1.704, "share_of_its_oxygens_on_Si": 0.38, "share_of_its_oxygens_on_Hf": 0.04}}, "Si_O_Si_bridges": 43, "oxygens_on_one_Si": 10, "O_O_bonds": 0}, "structure_from_the_learned_potentials": {"cell_angstrom": [10.5, 10.5, 32.0], "elements": "O O O O Si O Si O O O O O Si O O Si Si Si O Si Si O O O Si O Si O O Si O O O Si O O O O O Si Si O O Si O O O O O Si Si O O O O O O Si Si O Si O O O Si Si O O Si O O Si O Hf Hf O O O O O O O O O O O O Hf O O Hf Hf O O O Hf Hf O O Hf O Hf Hf O Hf Hf Hf Hf O O Hf O Hf O O O O O O O O O O Hf O O O O Hf Hf Hf Hf O O O O Hf O Hf O O Hf O O O O P O O V O O P O O O O O O O P O V O O O O V O O O O O P V V P O O V O O O P O O", "tags": "010011110010000101000110111100010010000011101100100010111111000110101101212112222211122112221222111211121121112222121111211121222112122222212111111111111111111111111111111111111111111111", "positions_angstrom": [[7.958, 3.794, 7.748], [6.202, 8.382, 10.112], [5.118, 6.359, 5.448], [9.864, 5.05, 6.197], [2.878, 9.661, 9.696], [0.791, 2.831, 9.9], [1.487, 7.815, 11.584], [5.07, 1.77, 10.699], [9.252, 0.925, 7.899], [0.346, 1.408, 5.766], [4.677, 4.294, 11.442], [6.62, 9.999, 7.762], [1.799, 3.466, 8.71], [5.679, 4.941, 7.537], [5.818, 0.955, 5.589], [0.777, 7.341, 14.453], [1.825, 1.175, 6.444], [2.686, 2.831, 15.918], [1.164, 7.209, 6.655], [4.845, 2.131, 6.14], [5.746, 4.946, 5.904], [6.616, 3.509, 9.757], [7.006, 3.061, 12.013], [1.703, 10.051, 6.449], [3.951, 2.968, 10.901], [2.003, 2.064, 14.668], [7.047, 7.378, 11.106], [2.756, 8.659, 10.996], [5.318, 7.782, 7.777], [0.31, 5.913, 7.229], [3.46, 8.271, 6.103], [1.658, 6.188, 11.683], [8.858, 8.914, 8.928], [5.643, 9.071, 8.711], [1.202, 8.264, 13.151], [2.117, 8.838, 8.528], [7.311, 4.863, 5.439], [4.976, 3.59, 5.388], [1.847, 2.175, 7.732], [2.095, 8.552, 6.93], [9.54, 7.572, 9.516], [9.705, 4.784, 11.508], [7.579, 0.919, 10.055], [9.296, 1.217, 6.27], [10.376, 10.435, 16.754], [3.212, 3.511, 9.531], [4.357, 10.012, 9.029], [9.771, 6.56, 8.254], [8.384, 6.894, 10.388], [6.4, 3.652, 8.221], [5.002, 7.804, 6.177], [8.697, 2.614, 5.694], [8.344, 9.245, 15.04], [8.28, 0.032, 5.72], [10.078, 0.37, 10.251], [6.489, 5.985, 11.694], [2.058, 6.571, 15.148], [8.849, 0.103, 9.242], [6.664, 2.155, 10.666], [0.257, 7.968, 10.517], [6.719, 10.214, 6.124], [3.318, 1.574, 5.866], [5.481, 2.404, 7.65], [3.054, 2.463, 12.142], [0.815, 1.34, 10.596], [8.514, 4.124, 6.251], [2.175, 0.563, 10.091], [6.064, 8.851, 5.5], [6.104, 4.47, 12.159], [4.348, 6.834, 13.896], [1.253, 4.799, 7.961], [1.761, 2.383, 13.094], [6.233, 2.388, 24.789], [8.76, 9.509, 22.439], [7.698, 2.386, 26.181], [10.271, 7.347, 22.829], [10.095, 4.145, 22.92], [0.98, 5.889, 24.792], [0.981, 9.393, 24.788], [0.983, 2.392, 24.798], [8.956, 9.402, 24.591], [3.744, 7.642, 26.548], [7.57, 0.571, 22.564], [7.624, 6.132, 20.472], [9.348, 8.295, 18.438], [6.55, 4.134, 26.611], [3.708, 9.403, 24.592], [1.199, 0.684, 21.484], [4.763, 4.114, 23.105], [3.743, 4.14, 26.558], [5.12, 7.637, 25.082], [7.703, 5.885, 26.18], [7.716, 4.158, 18.831], [1.306, 7.641, 26.601], [8.959, 2.389, 24.599], [5.114, 0.639, 25.081], [6.478, 4.071, 20.446], [2.723, 5.629, 18.058], [5.376, 9.444, 21.132], [10.364, 0.642, 25.083], [4.888, 0.751, 22.85], [8.842, 5.666, 18.885], [3.691, 9.51, 22.381], [6.556, 7.636, 26.607], [3.732, 5.747, 22.51], [6.1, 0.884, 21.089], [7.703, 9.39, 26.178], [3.598, 2.494, 22.521], [10.081, 0.663, 22.966], [2.377, 0.704, 23.032], [2.453, 5.889, 26.178], [6.23, 9.388, 24.792], [2.451, 2.39, 26.186], [8.99, 4.14, 26.555], [2.627, 9.973, 20.804], [1.299, 0.638, 26.61], [2.286, 4.242, 22.698], [7.564, 4.172, 22.33], [2.202, 7.815, 22.446], [7.545, 2.268, 20.719], [8.99, 0.638, 26.556], [7.681, 7.794, 22.316], [0.794, 7.034, 20.483], [6.054, 7.521, 20.963], [6.547, 0.639, 26.607], [4.357, 7.066, 19.458], [3.741, 0.642, 26.554], [1.302, 4.142, 26.612], [10.368, 7.641, 25.079], [8.792, 2.403, 22.37], [8.771, 5.746, 22.27], [10.367, 4.138, 25.087], [4.745, 7.634, 22.842], [8.957, 5.891, 24.595], [8.995, 7.642, 26.548], [3.71, 5.886, 24.595], [2.452, 9.393, 26.176], [3.708, 2.394, 24.6], [5.115, 4.135, 25.086], [9.811, 5.055, 20.61], [6.232, 5.884, 24.796], [1.009, 3.962, 21.132], [5.398, 5.662, 21.377], [10.316, 2.284, 21.061], [5.318, 6.027, 16.324], [1.626, 3.922, 16.565], [4.464, 9.676, 15.296], [1.296, 3.768, 19.041], [10.245, 6.251, 13.794], [5.714, 3.422, 15.113], [5.062, 2.617, 21.062], [7.165, 6.78, 14.837], [6.855, 5.886, 16.134], [7.723, 6.461, 17.216], [6.884, 8.243, 19.164], [0.193, 9.253, 21.5], [1.121, 3.867, 13.219], [3.188, 1.847, 17.122], [5.799, 2.558, 16.979], [0.013, 8.077, 15.682], [3.795, 5.668, 19.321], [5.99, 2.027, 14.459], [9.477, 9.171, 16.681], [5.336, 0.91, 19.063], [7.439, 8.305, 12.444], [5.71, 9.188, 14.431], [2.3, 2.328, 20.983], [0.366, 5.224, 12.473], [5.848, 4.539, 13.757], [3.472, 10.35, 14.477], [7.186, 4.426, 15.864], [2.9, 5.319, 20.548], [3.94, 3.734, 15.398], [8.078, 9.14, 18.932], [3.826, 6.695, 15.358], [7.227, 8.395, 14.168], [1.398, 4.715, 17.893], [4.833, 4.593, 19.046], [8.321, 9.918, 20.243], [4.859, 1.34, 17.538], [7.943, 9.977, 17.635], [3.941, 8.348, 15.98], [5.128, 10.4, 16.488], [0.835, 7.825, 21.717], [0.153, 5.561, 17.738], [0.767, 1.434, 12.234]]}, "structure_after_r2SCAN": {"cell_angstrom": [10.5, 10.5, 32.0], "elements": "O O O O Si O Si O O O O O Si O O Si Si Si O Si Si O O O Si O Si O O Si O O O Si O O O O O Si Si O O Si O O O O O Si Si O O O O O O Si Si O Si O O O Si Si O O Si O O Si O Hf Hf O O O O O O O O O O O O Hf O O Hf Hf O O O Hf Hf O O Hf O Hf Hf O Hf Hf Hf Hf O O Hf O Hf O O O O O O O O O O Hf O O O O Hf Hf Hf Hf O O O O Hf O Hf O O Hf O O O O P O O V O O P O O O O O O O P O V O O O O V O O O O O P V V P O O V O O O P O O", "tags": "010011110010000101000110111100010010000011101100100010111111000110101101212112222211122112221222111211121121112222121111211121222112122222212111111111111111111111111111111111111111111111", "positions_angstrom": [[7.958, 3.794, 7.748], [6.206, 8.391, 10.099], [5.118, 6.359, 5.448], [9.864, 5.05, 6.197], [2.881, 9.66, 9.694], [0.789, 2.827, 9.885], [1.474, 7.828, 11.558], [5.084, 1.782, 10.691], [9.252, 0.925, 7.899], [0.346, 1.408, 5.766], [4.673, 4.31, 11.398], [6.62, 9.999, 7.762], [1.799, 3.466, 8.71], [5.679, 4.941, 7.537], [5.818, 0.955, 5.589], [0.739, 7.396, 14.381], [1.825, 1.175, 6.444], [2.629, 2.828, 15.807], [1.164, 7.209, 6.655], [4.845, 2.131, 6.14], [5.746, 4.946, 5.904], [6.627, 3.52, 9.751], [7.005, 3.1, 12.003], [1.703, 10.051, 6.449], [3.957, 2.973, 10.878], [1.956, 1.973, 14.607], [7.071, 7.37, 11.046], [2.756, 8.649, 10.977], [5.318, 7.782, 7.777], [0.31, 5.913, 7.229], [3.46, 8.271, 6.103], [1.643, 6.206, 11.685], [8.858, 8.914, 8.928], [5.643, 9.071, 8.711], [1.147, 8.334, 13.09], [2.117, 8.838, 8.528], [7.311, 4.863, 5.439], [4.976, 3.59, 5.388], [1.847, 2.175, 7.732], [2.095, 8.552, 6.93], [9.533, 7.567, 9.501], [9.732, 4.763, 11.486], [7.587, 0.935, 10.061], [9.296, 1.217, 6.27], [10.441, 10.519, 16.736], [3.218, 3.512, 9.507], [4.357, 10.012, 9.029], [9.771, 6.56, 8.254], [8.368, 6.828, 10.304], [6.4, 3.652, 8.221], [5.002, 7.804, 6.177], [8.697, 2.614, 5.694], [8.427, 9.327, 14.843], [8.28, 0.032, 5.72], [10.084, 0.358, 10.228], [6.474, 6.02, 11.669], [2.054, 6.627, 15.003], [8.842, 0.103, 9.241], [6.673, 2.176, 10.669], [0.241, 7.969, 10.497], [6.719, 10.214, 6.124], [3.318, 1.574, 5.866], [5.481, 2.404, 7.65], [3.034, 2.463, 12.087], [0.815, 1.333, 10.57], [8.514, 4.124, 6.251], [2.174, 0.561, 10.066], [6.064, 8.851, 5.5], [6.087, 4.505, 12.138], [4.279, 6.926, 13.615], [1.253, 4.799, 7.961], [1.753, 2.355, 13.052], [6.122, 2.434, 24.451], [8.658, 9.574, 22.151], [7.587, 2.431, 25.844], [10.178, 7.376, 22.444], [9.982, 4.185, 22.595], [0.869, 5.934, 24.454], [0.87, 9.438, 24.451], [0.872, 2.437, 24.46], [8.845, 9.447, 24.253], [3.633, 7.688, 26.21], [7.465, 0.633, 22.297], [7.566, 6.27, 20.158], [9.251, 8.433, 18.276], [6.44, 4.18, 26.273], [3.596, 9.448, 24.254], [1.091, 0.737, 21.145], [4.677, 4.147, 22.743], [3.632, 4.186, 26.22], [5.009, 7.682, 24.744], [7.592, 5.931, 25.842], [7.669, 4.234, 18.568], [1.195, 7.687, 26.263], [8.848, 2.435, 24.261], [5.003, 0.684, 24.743], [6.37, 4.101, 20.136], [2.628, 5.71, 17.758], [5.259, 9.494, 20.829], [10.254, 0.687, 24.746], [4.78, 0.807, 22.522], [8.793, 5.735, 18.646], [3.555, 9.55, 22.04], [6.445, 7.682, 26.269], [3.645, 5.78, 22.184], [6.026, 0.906, 20.826], [7.592, 9.436, 25.84], [3.502, 2.535, 22.184], [9.979, 0.717, 22.622], [2.265, 0.73, 22.684], [2.342, 5.934, 25.84], [6.119, 9.433, 24.454], [2.34, 2.435, 25.848], [8.879, 4.186, 26.217], [2.509, 10.02, 20.453], [1.188, 0.684, 26.272], [2.185, 4.289, 22.383], [7.466, 4.236, 21.975], [2.077, 7.884, 22.081], [7.442, 2.309, 20.407], [8.879, 0.684, 26.218], [7.567, 7.871, 22.027], [0.717, 7.143, 20.066], [5.955, 7.585, 20.666], [6.436, 0.684, 26.269], [4.264, 7.139, 19.128], [3.63, 0.687, 26.216], [1.191, 4.188, 26.275], [10.257, 7.687, 24.741], [8.689, 2.459, 22.053], [8.658, 5.82, 21.983], [10.256, 4.184, 24.749], [4.631, 7.671, 22.494], [8.846, 5.937, 24.257], [8.884, 7.688, 26.21], [3.599, 5.932, 24.257], [2.341, 9.439, 25.838], [3.597, 2.439, 24.262], [5.004, 4.18, 24.748], [9.747, 5.162, 20.339], [6.12, 5.93, 24.458], [0.899, 4.004, 20.847], [5.319, 5.718, 21.035], [10.198, 2.346, 20.729], [5.266, 6.234, 16.073], [1.562, 3.963, 16.313], [4.502, 9.85, 14.852], [1.161, 3.878, 18.752], [10.222, 6.28, 13.742], [5.702, 3.456, 15.058], [4.955, 2.633, 20.683], [7.186, 6.842, 14.623], [6.806, 6.02, 15.954], [7.653, 6.636, 17.018], [6.724, 8.374, 18.83], [0.053, 9.309, 21.142], [1.156, 3.862, 13.193], [3.115, 1.863, 17.03], [5.746, 2.633, 16.887], [0.022, 8.161, 15.607], [3.71, 5.74, 19.014], [6.102, 2.102, 14.377], [9.508, 9.284, 16.585], [5.293, 0.791, 18.772], [7.614, 8.347, 12.286], [5.791, 9.214, 14.166], [2.19, 2.383, 20.656], [0.374, 5.213, 12.471], [5.79, 4.614, 13.713], [3.669, 10.524, 13.87], [7.121, 4.547, 15.779], [2.821, 5.378, 20.233], [3.912, 3.641, 15.235], [7.925, 9.255, 18.667], [3.802, 6.893, 15.1], [7.33, 8.457, 13.991], [1.301, 4.815, 17.603], [4.743, 4.668, 18.702], [8.12, 10.052, 19.967], [4.805, 1.356, 17.32], [7.889, 10.071, 17.347], [3.832, 8.597, 15.556], [5.091, 10.594, 16.058], [0.722, 7.889, 21.329], [0.071, 5.66, 17.38], [0.745, 1.427, 12.198]]}, "run_times": ["melt and quench of 2 cells with the learned potential PET-MAD, 64 runs (186 atoms): 2,482 to 6,458 s each on 4 vCPUs (AMD EPYC, Intel Xeon).", "r²SCAN relaxation, 127 runs (186 atoms): 178 to 1,046 s each on 16 vCPUs (AMD EPYC, Intel Xeon).", "HSE06 single point, 4 runs (186 atoms): 775 to 1,343 s each on 16 vCPUs (AMD EPYC, Intel Xeon)."]}